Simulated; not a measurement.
{"formula": "Sr4AlRuO8", "space_group": "Cmmm", "property": "orbital make-up of the electronic states", "method": {"name": "r²SCAN, with Löwdin's projections of the states", "program": "our DFT code", "known_error": "In our tests on 61 crystals, our DFT code and VASP agreed within 0.05 eV on a centre and 1 point on a share nine times in ten, but another choice of orbitals often changes a share by 10 to 60% of itself, and typically moves a centre by 0.1 eV, or by 0.3 for an early metal's d and 0.7 for a metal's p."}, "notes": ["Our DFT code projects the states on free atoms' orbitals, made orthogonal by Löwdin's method, and our own script averages over energy, so counts and shares are approximate.", "A shell's centre is the mean energy of the middle 80% of its filled states, over all its element's atoms, and its marks are the means around their 10% and 90% points. Its count includes its share of the bonds, so a formally empty shell has one too.", "What a shell has below the lowest energy that is counted, as in the 2s bands of N, O and F, is left out, so its count can be short.", "Energies are from the valence-band top, and states are counted down to −12 eV. A shell may have gaps between its marks, so its centre is a mean and needn't be a level. Weight in a distant band can pull a mark far out, and the centre too.", "The shares of the highest filled and the lowest empty state are means over any states that are degenerate with them. Those within 0.3 eV can differ, since a flatter band nearby can outweigh that state.", "The rest of the states lies in shells that aren't named, such as most elements' outer s, or in no orbital, as between the atoms. Most metals' empty p shells aren't projected on, so their neighbours' counts and shares take in part of that weight.", "The empty d shell of Sr is projected on for the shares, and not for the counts.", "The d shell of Sr is wide enough to take in part of the neighbours' states, so its weight in the filled states can be too high.", "The remaining notes are on the crystal's structure and ground state.", "r²SCAN can choose the wrong magnetic order, or give one to a crystal that really has none."], "caution": "The crystal's structure or ground state is in some doubt; see the notes after the results.", "structure": {"cell": {"a": 5.434, "b": 12.527, "c": 5.431}, "sites": [["Sr", "4i", 0, 0.3528, 0], ["Sr", "4j", 0, 0.1435, 0.5], ["Al", "2a", 0, 0, 0], ["Ru", "2c", 0.5, 0, 0.5], ["O", "4i", 0, 0.1541, 0], ["O", "4j", 0, 0.3408, 0.5], ["O", "8o", 0.2486, 0, 0.249]], "relaxed_in": "r²SCAN", "starting_structure": "a calculated one, made by putting other elements into a structure from the Materials Project or the Crystallography Open Database and relaxing it with the learned potential PET-OMat"}, "values": {"filled_shells": {"Al 3p": {"electrons_per_atom": 0.6, "centre_eV": -4.18, "lower_mark_eV": -6.4, "upper_mark_eV": -1.7}, "Ru 4d": {"electrons_per_atom": 5.6, "centre_eV": -4.3, "lower_mark_eV": -6.3, "upper_mark_eV": -0.3}, "O 2p": {"electrons_per_atom": 5.2, "centre_eV": -2.4, "lower_mark_eV": -5.2, "upper_mark_eV": -0.7}}, "shares_within_0.3_eV_of_the_valence_band_top_percent": {"O 2p": 65, "Ru 4d": 29, "Sr 4d": 4, "the rest": 2}, "shares_within_0.3_eV_of_the_conduction_band_bottom_percent": {"Ru 4d": 59, "O 2p": 34, "Sr 4d": 4, "the rest": 2}, "shares_of_the_highest_filled_state_percent": {"O 2p": 71, "Ru 4d": 25, "Sr 4d": 3, "the rest": 1}, "shares_of_the_lowest_empty_state_percent": {"Ru 4d": 60, "O 2p": 29, "Sr 4d": 7, "the rest": 3}}, "ground_state": {"method": "r²SCAN", "program": "our DFT code", "energy_above_hull_meV_per_atom": 0, "magnetic_order": "antiferromagnetic"}, "notes_on_the_results": {"notes": ["The remaining notes are on the crystal's structure and ground state.", "Without a U, the gap in r²SCAN of a compound with moments on an open d shell can be several times too narrow.", "The ground state leaves out spin–orbit coupling, which is strong on Ru, and can change or remove the moments, and with them the order and any gap."]}, "run_times": {"this_property": ["Our DFT code, r²SCAN single point with density of states, 2 runs (28 atoms, 4×4×4 k-mesh, 576-point k-mesh for the density of states, spin-polarised): 72 to 81 s each on 16 vCPUs (AMD EPYC).", "Of these, the runs added for the analysis of the shells (methods run: r²SCAN) used 19 vCPU-minutes.", "Of these, the runs added for the analysis of the band edges (methods run: r²SCAN) used 22 vCPU-minutes.", "A calculation may also rest on runs that weren't added for it."]}}